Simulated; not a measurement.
{"step": "SiH2Cl2* → SiHCl2* + H*", "covered_by": "Si*, 14 in the cell, or 14.4 a nm²", "face": "CsCl-type RuSi(110)", "about": "Part of a network of reactions for the thermal atomic layer deposition of RuSi on itself. The slab was cut from the crystal at rev-vdW-DF2's lattice (a = 2.931 Å), and is 6.3 Å thick, with its lowest 50% of atoms held and Ru and Si outermost. In rev-vdW-DF2 it had the lowest surface energy of 8 endings of 5 low-index faces that aren't polar, each in its smallest cell, at chemical potentials midway between those of the film's equilibria with its two neighbouring solids. In rev-vdW-DF2's tests of this slab with Cl, CO and an adatom, a finer k-mesh than the energies' moved an energy of adsorption by up to 0.03 eV (1.5%), a wider cell (where the site was the same) by 0.02 eV (1.1%), and more held layers by 0.04 eV (2.2%), where the percentages are of those energies' mean size. The film is taken to be this form of the crystal, though it may grow in another, or be amorphous.", "method": "Plane-wave PAW DFT in our DFT code. rev-vdW-DF2 made the structures and vibrations, from starts that learned potentials proposed, and r²SCAN+rVV10, optB88-vdW and RPBE are single points on those structures. optB88-vdW is close kin to rev-vdW-DF2, so their agreement shows little. RPBE has no dispersion, so it binds large fragments too weakly, to the slab and to each other. A star marks what is adsorbed. Energies are electronic, with no zero-point energy unless they say so. PET-MAD ran with D3 dispersion. The slab is Ru32Si32, with its lowest 32 atoms held, in a cell of 0.97 nm² by 27.5 Å, with a dipole correction. Its k-mesh is 2×2 shifted for structures and 3×3 for energies, which are extrapolated from a Gaussian smearing of 0.2 eV. Each energy had a search for lower electronic states. rev-vdW-DF2's also tested for a magnet, and the other methods have spin only where it found one. In a bond or a structure the slab's atoms are marked (s) and the layer's (l), and z is from the slab's highest atom under the layer alone. Atoms count as bonded within 1.22 times the sum of their covalent radii plus 0.1 Å, and hollows of different stacking aren't told apart. Wavenumbers are with the slab held still, so by the reduced mass the stretch of a bond to one of its atoms is too low, by up to about half where that atom is much the lighter. The layer is held still too, so the stretch of a heavy atom's bond to one of its light atoms can be several times too low. The layer serves as the surface. Its atoms stay near their places in the lowest arrangement found in which all touch the slab, and none of the slab's moves by over about 1.8 Å. Each energy is taken against that layer alone. Whatever the equation names is added to the whole layer. Whether such a layer would form, or last at a process's temperature, isn't tested here. Each reactant and product is at its lowest found, in a cell of its own with the whole layer. But SiH2Cl2* was sought by landing the free molecule, so a lower form may lie behind a barrier. A path may pass through such a form, and the values still count from the given one.", "the_layer_alone_in_rev-vdW-DF2": {"copies_by_their_bonds": {"Si to 1 Ru and 1 Si": 10, "Si to 2 Ru and 1 Si": 4}, "contacts_of_bonding_length_between_copies": {"Si–Si": 22}}, "search": "The learned potential PET-MAD began 18 scans and 40 guesses with the bonds half made, and refined the lowest. DFT tried 3 of its lowest paths, and a lower one may exist. Moves between sites are taken to be faster than the step.", "known_errors": ["Against 15 barriers of small molecules on Ru, Rh, Ir and NiAl, derived from measurements (three are those of functionals that match molecular beams, one of them RPBE), the mean absolute error was 0.41 eV (46% of the mean size) in rev-vdW-DF2, 0.50 (55%) in r²SCAN+rVV10, 0.35 (39%) in optB88-vdW and 0.16 (18%) in RPBE. On average rev-vdW-DF2 put the 7 from the gas 0.56 eV (77%) too low, the 5 splittings on the surface 0.29 eV (31%) too low and the 3 recombinations 0.28 eV (22%) too high. In rev-vdW-DF2, 29 differences between them of over 0.2 eV (0.87 on average) were 58% off, and 86% had the right sign. So rev-vdW-DF2 missed our pass mark (0.2 eV and 25%, with differences under 50% off and 85% right in sign). RPBE met it. Trends between faces are barely tested. No measured case had a halogen, a precursor or a large ligand, or was on Mo or a silicide.", "That check is of clean faces. Among spectators only two values were checked, water's binding among O on Ru and CO's barrier to burning among O on Rh (with 0.44 of a layer, against the measured 0.5), and the mean absolute error was 0.18 eV (20% of the mean size) in rev-vdW-DF2, 0.33 (37%) in r²SCAN+rVV10, 0.18 (21%) in optB88-vdW and 0.27 (30%) in RPBE. These are too few for a pass.", "A lower arrangement may exist. A fragment that is no step's reactant has seldom had such a start.", "Of 161 random states and tops on covered faces, a search twice as long from another seed found one lower by over 0.1 eV for 29 (18%), by 1.12 eV at most, and only a higher one for 25. It found one for 1 of the 2 that had none.", "In 14 random cases with no spin in the narrower cells, VASP's r²SCAN+rVV10 gave the saddles' heights over their two ends within 0.008 eV of this program's on average (1.0% of their mean size), and 0.04 eV at worst."], "outcome": "The top is a saddle that was converged on DFT's forces, with a negative curvature along its mode. DFT relaxations from its two sides gave the structures before and after it. Those could stop at 0.05 eV/Å, so either may be a shelf and no true minimum.", "top_above_the_reactants_eV": {"covered": {"rev-vdW-DF2": 0.73, "r²SCAN+rVV10": 0.83, "optB88-vdW": 0.77, "RPBE": 0.83, "range": "0.10 eV, 13% of their mean size (0.10 eV without RPBE)"}, "clean": {"rev-vdW-DF2": 0.29, "r²SCAN+rVV10": 0.39, "optB88-vdW": 0.28, "RPBE": 0.33}}, "top_above_the_free_molecule_eV": {"covered": {"rev-vdW-DF2": 0.35, "r²SCAN+rVV10": 0.45, "optB88-vdW": 0.3, "RPBE": 1.02, "range": "0.72 eV, 136% of their mean size (0.15 eV without RPBE)", "signs": "agree"}, "clean": {"rev-vdW-DF2": -1.4, "r²SCAN+rVV10": -1.51, "optB88-vdW": -1.23, "RPBE": -0.46}}, "top_above_the_products_eV": {"covered": {"rev-vdW-DF2": 1.18, "r²SCAN+rVV10": 1.2, "optB88-vdW": 1.36, "RPBE": 1.23, "range": "0.18 eV, 14% of their mean size (0.18 eV without RPBE)"}, "clean": {"rev-vdW-DF2": 0.34, "r²SCAN+rVV10": 0.39, "optB88-vdW": 0.37, "RPBE": 0.37}}, "reaction_energy_eV": {"covered": {"rev-vdW-DF2": -0.46, "r²SCAN+rVV10": -0.37, "optB88-vdW": -0.6, "RPBE": -0.39, "range": "0.23 eV, 51% of their mean size (0.23 eV without RPBE)", "signs": "agree"}, "clean": {"rev-vdW-DF2": -0.05, "r²SCAN+rVV10": 0.0, "optB88-vdW": -0.08, "RPBE": -0.04}}, "rise_of_the_top_from_the_clean_face_eV": {"rev-vdW-DF2": 1.75, "r²SCAN+rVV10": 1.95, "optB88-vdW": 1.53, "RPBE": 1.48, "range": "0.47 eV, 28% of their mean size (0.42 eV without RPBE)", "signs": "agree"}, "rates": {"about": "By transition-state theory, at kT/h over the highest in free energy of the top and the two sides, with no tunnelling, diffusion or count of equivalent paths. Where two fragments meet, a constant is per site, and is to be multiplied by both coverages. The adsorbate's atoms vibrate harmonically on a rigid slab, with imaginary modes and those under 50 cm⁻¹ raised to that, which understates the entropy of what is loosely bound. They leave out the layer's own vibrations and the entropy of its arrangements.", "°C": [200, 300, 400], "forward": {"rev-vdW-DF2_zero_point_change_to_the_top_eV": -0.09, "rev-vdW-DF2_prefactor_over_the_top_at_300_°C_per_s": "8.5e+11", "log10_rate_constant_per_s": {"rev-vdW-DF2": [5.1, 6.3, 7.2], "r²SCAN+rVV10": [4.0, 5.4, 6.4], "optB88-vdW": [4.7, 5.9, 6.9], "RPBE": [4.0, 5.4, 6.4], "range": [1.1, 0.9, 0.8], "range_without_RPBE": [1.1, 0.9, 0.8]}}, "backward": {"rev-vdW-DF2_zero_point_change_to_the_top_eV": -0.06, "rev-vdW-DF2_prefactor_over_the_top_at_300_°C_per_s": "6.9e+12", "log10_rate_constant_per_s": {"rev-vdW-DF2": [0.9, 3.0, 4.5], "r²SCAN+rVV10": [0.7, 2.9, 4.4], "optB88-vdW": [-1.1, 1.4, 3.1], "RPBE": [0.4, 2.6, 4.2], "range": [2.0, 1.6, 1.4], "range_without_RPBE": [2.0, 1.6, 1.4]}}, "from_the_gas": {"about": "Of an ideal gas that is trapped at every collision, and then either leaves or takes this step, on 15 sites a nm².", "collisions_per_site_and_s_at_10_Pa": [8000.0, 7300.0, 6700.0], "log10_chance_per_collision": {"rev-vdW-DF2": [-7.1, -6.4, -5.9], "r²SCAN+rVV10": [-8.2, -7.3, -6.6], "optB88-vdW": [-6.6, -6.0, -5.5], "RPBE": [-14.3, -12.3, -10.9], "range": [7.7, 6.3, 5.4], "range_without_RPBE": [1.6, 1.3, 1.1]}}}, "in_rev-vdW-DF2": {"apart": {"SiH2Cl2*": "no bond to the slab", "SiHCl2*": "Si to 1 Si", "H*": "H to 1 Si"}, "along_the_path": {"before": {"eV_against_the_top_on_the_structures_mesh": -0.69, "parting_Si2–H3_Å": 1.48, "bonded": "no bond to the slab"}, "top": {"eV_against_the_top_on_the_structures_mesh": 0.0, "parting_Si2–H3_Å": 1.66, "bonded": "Si to 1 Si; H to 1 Si"}, "after": {"eV_against_the_top_on_the_structures_mesh": -0.68, "parting_Si2–H3_Å": 3.36, "bonded": "Si to 1 Si; H to 1 Si"}}, "at_the_top": {"bonds_to_the_slab_Å": {"Si2–Si(l)": [2.77], "H3–Si(l)": [1.85]}, "own_bonds_Å": {"Cl1–Si2": 2.09, "Si2–H3": 1.66, "Si2–H4": 1.49, "Si2–Cl5": 2.12}, "bader_charge_e": -0.35, "bader_charges_e": {"Cl1": -0.74, "Si2": 2.25, "H3": -0.5, "H4": -0.62, "Cl5": -0.73}, "work_function_eV": {"the_layer_alone": 4.31, "with_it": 4.99}, "wavenumbers_cm-1": "230i 14 41 49 85 113 183 413 488 578 685 698 889 1118 2129", "structure_Å": "Cl1 0.00 0.00 5.45; Si2 -1.85 -0.91 5.10; H3 -2.38 0.25 4.04; H4 -2.76 -0.58 6.23; Cl5 -1.50 -2.96 5.51; Si(l) -2.03 -1.58 2.42; Si(l) -2.48 1.03 2.37"}}, "notes": ["SiH2Cl2* is bound differently on the clean face (Si to 2 Ru; H to 1 Ru (×2)), so the two faces' values are of unlike states.", "SiH2Cl2* is taken as it lands from the gas, with no full bond from its Si to the slab. A form with one may be much lower, and may be the one in which it lands on another face.", "The two faces' tops are bound in unlike ways, so their difference includes a change of path.", "In RPBE the reactant lies above the free molecule at this structure, so barriers and rates from that state mean little there."], "doubts": ["Some of these results are doubtful; see the notes after them."], "notes_on_the_results": {"doubts": ["In rev-vdW-DF2 1 of 2 starts of SiH2Cl2* on the clean face didn't stay as they were. The lowest of those became SiHCl2* + H*, 0.47 eV above the given state, which may be short-lived.", "On PET-MAD 55 of 112 starts of SiH2Cl2* on the clean face broke up, so it may split as it lands. Its state is only the lowest that stayed whole.", "H* moves distant atoms of the slab or the layer by up to 1.03 Å, so its energy may include a change of the face itself."]}, "run_times": ["a search for a fragment's layers with the learned potential PET-MAD (84 atoms): 1,604 s on 16 vCPUs (AMD EPYC).", "anneals by molecular dynamics, and relaxations with a learned potential, and not DFT (78 atoms): 102 s on one shared H100.", "relaxations with a learned potential, and not DFT (78 atoms): 2 s on one shared H100.", "rev-vdW-DF2 relaxation of a slab in our DFT code, 4 runs (78 atoms): 53 to 91 s each on 16 vCPUs (AMD EPYC).", "rev-vdW-DF2 single point on a slab in our DFT code, with a search for lower electronic states, 4 runs (78 to 83 atoms): 35 to 306 s each on 16 vCPUs (AMD EPYC, Intel Xeon).", "a search for a fragment's poses with the learned potential PET-MAD (83 atoms): 767 s on 16 vCPUs (Intel Xeon).", "a search for a step's saddles with the learned potential PET-MAD (83 atoms): 1,253 s on 16 vCPUs (Intel Xeon).", "rev-vdW-DF2 search for a saddle and its ends in our DFT code, with the learned potential PET-MAD choosing the steps (83 atoms): 1,324 s on 16 vCPUs (Intel Xeon).", "r²SCAN+rVV10 single point on a slab in our DFT code, with a search for lower electronic states, 2 runs (78 to 83 atoms): 134 to 184 s each on 16 vCPUs (Intel Xeon).", "optB88-vdW single point on a slab in our DFT code, with a search for lower electronic states, 2 runs (78 to 83 atoms): 30 to 40 s each on 16 vCPUs (AMD EPYC, Intel Xeon).", "RPBE single point on a slab in our DFT code, with a search for lower electronic states, 2 runs (78 to 83 atoms): 29 to 77 s each on 16 vCPUs (AMD EPYC, Intel Xeon).", "rev-vdW-DF2 force constants of an adsorbate by finite differences in our DFT code (83 atoms): 632 s on 16 vCPUs (Intel Xeon)."]}